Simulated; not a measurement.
{"formula": "Ta5RhPt4", "space_group": "P4/mmm", "property": "orbital make-up of the electronic states", "method": {"name": "r²SCAN, with Löwdin's projections of the states", "program": "our DFT code", "known_error": "In our tests on 61 crystals, our DFT code and VASP agreed within 0.05 eV on a centre and 1 point on a share nine times in ten, but another choice of orbitals often changes a share by 10 to 60% of itself, and typically moves a centre by 0.1 eV, or by 0.3 for an early metal's d and 0.7 for a metal's p."}, "notes": ["Our DFT code projects the states on free atoms' orbitals, made orthogonal by Löwdin's method, and our own script averages over energy, so counts and shares are approximate.", "A shell's centre is the mean energy of the middle 80% of its filled states, over all its element's atoms, and its marks are the means around their 10% and 90% points. Its count includes its share of the bonds, so a formally empty shell has one too.", "Energies are from the Fermi level, and states are counted down to −12 eV, or −17 for Ta 5d. A shell may have gaps between its marks, so its centre is a mean and needn't be a level. Weight in a distant band can pull a mark far out, and the centre too.", "Densities of states are of both spins, and are converged to about 5%, except beside narrow peaks and in dips. Those at the Fermi level are averaged over about 0.1 eV, so beside a steep edge they take in its tail.", "The rest of the states lies in shells that aren't named, such as most elements' outer s, or in no orbital, as between the atoms. Most metals' empty p shells aren't projected on, so their neighbours' counts and shares take in part of that weight.", "These states are calculated without spin–orbit coupling, which would split Pt 5d and Ta 5d."], "values": {"filled_shells": {"Ta 5d": {"electrons_per_atom": 4.0, "centre_eV": -2.74, "lower_mark_eV": -6.0, "upper_mark_eV": -0.5}, "Rh 4d": {"electrons_per_atom": 8.2, "centre_eV": -3.19, "lower_mark_eV": -5.0, "upper_mark_eV": -1.2}, "Pt 5d": {"electrons_per_atom": 8.8, "centre_eV": -4.42, "lower_mark_eV": -6.3, "upper_mark_eV": -2.2}}, "states_at_the_fermi_level_per_eV_per_atom": 0.59, "mean_states_per_eV_per_atom_in_ranges_from_the_fermi_level": {"−1.5 to 0 eV": 0.75, "−0.3 to 0 eV": 0.61, "0 to 0.3 eV": 0.55, "0 to 1.5 eV": 0.66}, "shares_at_the_fermi_level_percent": {"Ta 5d": 66, "Pt 5d": 17, "Rh 4d": 6, "the rest": 11}, "states_at_the_fermi_level_per_eV_per_atom_of_its_element": {"Ta 5d": 0.77, "Rh 4d": 0.34, "Pt 5d": 0.25}}, "structure": {"cell": {"a": 2.81, "c": 20.286}, "sites": [["Ta", "1a", 0, 0, 0], ["Ta", "2g", 0, 0, 0.202], ["Ta", "2g", 0, 0, 0.4046], ["Rh", "1d", 0.5, 0.5, 0.5], ["Pt", "2h", 0.5, 0.5, 0.1009], ["Pt", "2h", 0.5, 0.5, 0.3022]], "relaxed_in": "r²SCAN", "starting_structure": "a calculated one from the Alexandria database"}, "ground_state": {"method": "r²SCAN", "program": "our DFT code", "energy_above_hull_meV_per_atom": 17, "magnetic_order": "none"}, "notes_on_the_results": {"notes": ["Within 1.5 eV of the Fermi level the density of states, per eV and atom and averaged over about 0.1 eV, is highest (0.99) at the upper end of that range. Within 1.5 eV of the Fermi level it is lowest (0.54) at +0.20 eV."]}, "run_times": {"this_property": ["Our DFT code, r²SCAN single point with density of states (10 atoms, 507 k-points, 2,116-point k-mesh for the density of states): 20 s on 16 vCPUs (AMD EPYC)."]}}